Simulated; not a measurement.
{"formula": "ErPdAs", "space_group": "Pnma", "property": "plasma frequency and Fermi velocity", "method": {"name": "r²SCAN", "program": "Our DFT code and BoltzTraP2 26.3.1", "known_error": "In our tests on 28 metals, its plasma frequencies missed the measured ones by 13% in the median and were mostly too high, most of all in the magnets Fe and FeSn, at 1.7 and 2.6 times the measured."}, "notes": ["The remaining notes are on the crystal's structure and ground state.", "Er is calculated as trivalent, with its 4f electrons held in the core, so their moment and levels are left out. Its PAW file is pslibrary's, regenerated with an added f projector that was set by agreement with VASP."], "caution": "Some of these results are doubtful; see the notes after them.", "values": {"plasma_frequency_eV": null, "rms_fermi_velocity_1e5_m_per_s": null, "resistivity_times_mean_free_path_1e-16_ohm_m2": null}, "structure": {"cell": {"a": 6.998, "b": 4.072, "c": 7.88}, "sites": [["Er", "4c", 0.0338, 0.25, 0.1926], ["Pd", "4c", 0.1408, 0.25, 0.5632], ["As", "4c", 0.2441, 0.25, 0.8794]], "relaxed_in": "r²SCAN", "starting_structure": "a calculated one from the Materials Project"}, "ground_state": {"method": "r²SCAN", "program": "our DFT code", "energy_above_hull_meV_per_atom": 3, "magnetic_order_without_4f_moments": "none"}, "notes_on_the_results": {"notes": ["The sums over the Fermi surface are at 300 K, without spin–orbit coupling. The plasma frequency is Drude's, unscreened. All electrons are taken to have one mean free path λ, which isn't calculated. Correlations that make electrons heavier are left out. The figures below failed a check, so they are only a guide, and aren't given as values.", "The plasma frequency is 0.62 eV along b, 0.36 along c and 0.24 along a, with a root mean square of 0.44. The root-mean-square velocity is 3.90 × 10⁵ m/s. On their own k-mesh, these sums have 0.009 states per eV and atom at the Fermi level.", "The resistivity times λ is 575 × 10⁻¹⁶ Ω m² along b, 1500 along c and 3200 along a, with a harmonic mean of 1100. A product of over 999 isn't given as a value, since it is only rough, and the k-mesh's noise can make it far too low.", "With under 0.02 states per eV and atom at the Fermi level the sums are unsure, since the k-meshes may miss or misjudge such small pockets of carriers. The valence and conduction bands overlap by next to nothing, if at all, so the number of carriers depends strongly on the temperature.", "These figures aren't quite converged: between the two densest k-meshes that were used, the lowest, the middle and the highest plasma frequency differ by 0.01, 0.03 and 0.02 eV, and their root mean square by 4%.", "A check of the slopes at some points suggests that the interpolation makes the plasma frequency about 5% too low.", "The remaining notes are on the crystal's structure and ground state.", "Learned potentials relaxed some other structures of this formula and put them higher, and DFT didn't calculate them, so one may still be lower.", "The ground state's bands, in r²SCAN, touch or overlap only slightly, and that functional can close a real gap."]}, "run_times": {"this_property": ["Our DFT code, r²SCAN single point with band energies, 32 runs (12 atoms, 224 k-points): from 14 s (bands at 69 k-points) to 72 s (bands at 1,197 k-points) on 16 vCPUs (AMD EPYC), summing to 20 min.", "BoltzTraP2, band interpolation and Boltzmann transport, 5 runs (12 atoms, 3 bands): from 3 s (69 irreducible k-points) to 43 s (2,790 irreducible k-points) on 4 vCPUs (AMD EPYC), summing to 60 s.", "BoltzTraP2, band interpolation and Boltzmann transport, 2 runs (12 atoms, 3 bands): 2.9 min (7,452 irreducible k-points) and 18 min (15,555 irreducible k-points) on 32 vCPUs (Intel Xeon).", "Together these used 16 vCPU-hours."]}}